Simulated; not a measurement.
{"formula": "Co2IrSb6", "space_group": "P-31m", "property": "optical response and colour of a metal", "method": {"name": "r²SCAN", "program": "dft", "known_error": "In our tests on 21 metals, its reflectance near 633 nm missed the measured one by 4 percentage points in the median, but by 19 to 28 in copper, TiN and AuAl₂, and in an earlier test by 38 in VN."}, "notes": ["The spectrum is that of independent particles, without local fields or spin–orbit coupling. The free electrons' damping isn't calculated, but taken as 0.1 eV. The transitions between bands are smeared by 0.1 eV, and their lifetimes, which would smooth peaks and dips, are left out.", "A reflectance is a flat surface's at normal incidence, and the colour is that of its mirror reflection in daylight. They and ε are means over polarisations. The film is free-standing and has that mean ε, and the sunlight is AM1.5G. The sphere is far smaller than the wavelength, and a value for a range is a mean over photon energy.", "The lowest plasmon is taken as the first energy at which ε₁ rises through zero with an ε₂ under 2, or under 5 if that zero is sharp. The strongest peak of energy loss can lie far higher. Over 8 eV ε₁ often grazes zero, so the plasmon can be many eV wide, and another zero could have counted. Its energy hasn't been tested against measurement.", "The remaining notes are on the crystal's structure and ground state.", "r²SCAN puts the magnetic metals Cr, Fe and Co too low in energy beside many of their compounds, so one that has been made can seem unstable, most of all where that element is among its competing phases."], "values": {"unscreened_plasma_energy_of_free_electrons_eV": 3.17, "least_unscreened_plasma_energy_over_polarisations_eV": 3.08, "polarisation_of_plasmon_and_onset": "none, as they are those of the mean ε", "lowest_plasmon_eV": 17.29, "interband_onset_eV": null, "reflectance_percent": {"450 nm": 60, "550 nm": 55, "633 nm": 50, "650 nm": 49}, "permittivity_at_633_nm": {"ε1": 17, "ε2": 21}, "interband_ε2": {"0.5 eV": 53, "0.75 eV": 38, "1 eV": 18, "1.25 eV": 13, "1.5 eV": 17, "2 eV": 22, "3 eV": 23, "5 eV": 8.1}, "colour_CIELAB": {"L*": 78, "a*": -2, "b*": -5, "C*": 6}, "sunlight_absorbed_by_an_opaque_piece_percent": 47, "daylight_through_a_10_nm_film_percent": 15, "width_of_hyperbolic_range_eV": 0.0, "absorption_of_a_small_sphere_in_water_um2_per_um3": {"400 to 700 nm": 8.0, "700 to 1350 nm": 5.0}, "mean_interband_ε2_from_800_to_2500_nm": 26}, "structure": {"cell": {"a": 6.599, "c": 5.137}, "sites": [["Co", "2c", "1/3", "2/3", 0], ["Ir", "1b", 0, 0, 0.5], ["Sb", "6k", 0.3483, 0, 0.2496]], "relaxed_in": "r²SCAN", "starting_structure": "a calculated one from the Alexandria database"}, "ground_state": {"method": "r²SCAN", "program": "dft", "energy_above_hull_meV_per_atom": 139, "magnetic_order": "none"}, "notes_on_the_results": {"notes": ["The free electrons' plasma energy is 3.17 eV (3.1 across c and 3.4 along c). The mean ε₁ first rises through zero at 1.05 eV, but with an ε₂ of 17 that is too damped to count as a plasmon. The lowest zero that is sharp, or has little loss, is the plasmon at 17.29 eV.", "Up to 8 eV, the mean ε₂ of the transitions between bands has a local peak of 31 at 2.5 eV. It is already over 1 at 0.3 eV, the lowest energy that is looked at, so no onset is given. A clear window, in which it stays under 1 just above the plasmon, is looked for only where the plasmon lies under 5 eV.", "At 633 nm, depending on the polarisation, it reflects 48% across c and 54% along c, a contrast of 6 points.", "Between 0.5 and 5 eV, a small sphere of it in water absorbs with its most prominent peak at 1.00 eV, where its cross-section for each volume is 5.8 μm² per μm³ and ε is 1.6 + 10i for the polarisation that absorbs most. By 5 eV that cross-section has risen further, to 66. The sphere's plasmon needs ε₁ near −3.5 and a small ε₂.", "From 0.98 eV to 1.10 eV, ε₁ is negative for one polarisation and positive for another, and that is the widest of several such stretches. But to count as hyperbolic it has to be larger in size than ε₂ in both, and no such range is 0.05 eV wide. Within that stretch it comes nearest at 1.00 eV, where ε is −4.0 + 24i across c and 1.6 + 10i along c."]}, "run_times": {"this_property": ["r²SCAN single point with independent-particle optics (9 atoms, 324 k-points, 143 bands, k·p interpolation between the k-points): 3.5 min on 4 vCPUs (Intel Xeon)."]}}